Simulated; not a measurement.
{"formula": "SnO", "space_group": "P4/nmm", "property": "relaxed structure and ground state", "method": {"name": "optB88-vdW", "program": "VASP 6.6.1", "in_general": "The crystal is relaxed with density functional theory in VASP, a plane-wave PAW code, using optB88-vdW, a nonlocal van der Waals functional, with spin. DFT starts from a learned potential's guess (PET-MAD or PET-OMat) where that lies near the starting structure, and from the starting structure too where the guess goes far. A few collinear magnetic orders are tried wherever a moment survives, and the relaxation keeps the starting symmetry unless such an order lowers it. All this is at 0 K, for perfectly ordered crystals, without zero-point energy, spin–orbit coupling or a Hubbard U. VASP gives the energies, forces and stresses, and our own optimiser moves the atoms and the cell, with the stress corrected for the finite cutoff."}, "values": {"volume_Å3_per_atom": 18.34, "density_g_per_cm3": 6.1, "formation_energy_eV_per_atom": -1.46, "band_gap_eV": 0.43, "least_direct_gap_eV": 2.12, "magnetic_order": "none"}, "structure": {"origin_choice": 2, "cell": {"a": 3.857, "c": 4.931}, "sites": [["Sn", "2c", 0.25, 0.25, 0.2349], ["O", "2a", 0.75, 0.25, 0]], "relaxed_in": "optB88-vdW", "starting_structure": "a measured one from the Crystallography Open Database", "before_relaxation": {"space_group": "P4/nmm", "origin_choice": 2, "cell": {"a": 3.799, "c": 4.841}, "sites": [["Sn", "2c", 0.25, 0.25, 0.2369], ["O", "2a", 0.75, 0.25, 0]]}}, "measured": ["Measured at an unlisted temperature: a = 3.799 Å and c = 4.841 Å (Izumi, Journal of Solid State Chemistry, 1981; COD 1100021). The relaxed volume is 5.0% larger. In the measured cell, the relaxed fractional coordinates put every atom within 0.01 Å of its measured place."], "notes_on_the_results": {"notes": ["Relaxed SnO: space group P4/nmm, 4 atoms in the primitive cell, 18.34 Å³ per atom, 6.10 g/cm³", "Neighbours: Sn has 4 O at 2.25 Å [SnO₄, all to one side, with angles of 75 and 118°]. O has 4 Sn at 2.25 Å. The shortest Sn–Sn distance is 3.58 Å.", "The strongest bonds, judged by their lengths, form layers, and the shortest contact between those is Sn–Sn at 3.78 Å.", "Formation energy: −1.460 eV per atom, from grey Sn (space group Fd-3m) and O₂ molecules.", "Magnetism: no moments survive from a start with parallel spins.", "Band gap (optB88-vdW): 0.43 eV, indirect, from a point near k = (0.06, 0.06, 0) to M. The least direct gap is 2.12 eV, at a point near k = (0, 0, 0.11). Here k is in the reciprocal axes of the conventional cell."]}, "run_times": {"this_calculation": ["VASP, optB88-vdW single point (4 atoms, 64 k-points, spin-polarised, light settings): 26 s on 16 vCPUs (AMD EPYC).", "The learned potential PET-OMat, finite-difference Hessian to precondition DFT's relaxation, 2 runs (4 atoms): 9 to 11 s each on 4 vCPUs (AMD EPYC).", "VASP, optB88-vdW relaxation, 2 runs (4 atoms): 51 s (108 k-points, 4 steps) and 88 s (256 k-points, 3 steps) on 16 vCPUs.", "VASP, optB88-vdW single point with band energies (4 atoms, 256 k-points, bands at 190 k-points): 86 s on 16 vCPUs (AMD EPYC).", "Together these used 68 vCPU-minutes."]}}